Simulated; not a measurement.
{"formula": "Cd2ZnCl6", "space_group": "C2/c", "property": "Bader charges", "method": {"name": "r²SCAN+rVV10, with Bader's analysis of the density", "program": "our DFT code", "known_error": "In our tests on over 100 crystals, our DFT code's and VASP's mean charges of an element differed by 0.01 e in the median, and by about 0.3 e at most, in perchlorates, where our DFT code's match a calculation with all the electrons."}, "notes": ["A Bader charge is not an oxidation state: in a salt it's usually smaller, and in an alloy it also counts how the atoms share the space.", "Our own script averages the atoms' charges, and gives any maximum of the density on a bond between two like atoms of a non-metal or metalloid to those atoms.", "The remaining notes are on the crystal's structure and ground state.", "The gap of a halide in r²SCAN+rVV10 is typically 25 to 35% too narrow, by our tests."], "caution": "The crystal's structure or ground state is in some doubt; see the notes after the results.", "structure": {"cell": {"a": 15.293, "b": 11.797, "c": 6.396, "beta": 128.82}, "sites": [["Cd", "8f", 0.2236, 0.0829, 0.4582], ["Zn", "4e", 0, 0.3175, 0.25], ["Cl", "8f", 0.1331, 0.4209, 0.6309], ["Cl", "8f", 0.1146, 0.2613, 0.1553], ["Cl", "8f", 0.1254, 0.0893, 0.6544]], "relaxed_in": "r²SCAN+rVV10", "starting_structure": "a calculated one from the Alexandria database"}, "values": {"mean_charges_e": {"Cd": 1.21, "Zn": 1.2, "Cl": -0.6}, "mean_basin_volumes_Å3": {"Cd": 16.1, "Zn": 11.8, "Cl": 29.9}}, "ground_state": {"method": "r²SCAN+rVV10", "program": "our DFT code", "energy_above_hull_meV_per_atom": 60, "magnetic_order": "none"}, "notes_on_the_results": {"notes": ["The remaining notes are on the crystal's structure and ground state.", "The crystal's relaxation moved far from the starting structure."]}, "run_times": {"this_property": ["Our DFT code, r²SCAN+rVV10 single point with Bader charges (18 atoms, 90 k-points): 16 s on 16 vCPUs (Intel Xeon)."]}}